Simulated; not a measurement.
{"formula": "CaNiGe", "space_group": "P4/nmm", "property": "electric field gradients and quadrupole couplings", "method": {"name": "r²SCAN", "program": "our DFT code", "known_error": "In our tests on 74 crystals, 83 quadrupole couplings of various elements lay typically 10% from the measured ones, and within 25% four times in five, though small ones can be far off."}, "notes": ["The gradients are for atoms at rest. Vzz is the tensor's principal value of largest size. A coupling is the size of eQVzz/h, for the isotope's tabulated quadrupole moment Q (Stone, IAEA, INDC(NDS)-0833, 2021).", "The gradient at Ni is less sure than the known error says. In our repeats of gradients over 0.3 × 10²¹ V/m² that passed our other checks, our DFT code's and VASP's sizes differed by over a quarter at 17 of 48 sites of Ni and 12 of 44 of Ir, against 4% of all others.", "The remaining notes are on the crystal's structure and ground state.", "A real form can lie above another if it is made at high pressure or temperature. DFT can also misrank two forms, as r²SCAN puts rutile above anatase, and hcp Co above bcc."], "caution": "Some of these results are doubtful; see the notes after them.", "structure": {"origin_choice": 2, "cell": {"a": 4.161, "c": 6.606}, "sites": [["Ca", "2c", 0.25, 0.25, 0.3202], ["Ni", "2a", 0.75, 0.25, 0], ["Ge", "2c", 0.25, 0.25, 0.816]], "relaxed_in": "r²SCAN", "starting_structure": "a calculated one from the Materials Project"}, "values": {"sites": {"Ca": {"Vzz_1e21_V_per_m2": 0.14, "asymmetry": 0.0, "Vzz_axis": "along c (towards a neighbouring Ge)", "isotope": "43Ca", "quadrupole_coupling_size_MHz": 0.142, "highest_NQR_line_MHz": 0.03}, "Ni": {"Vzz_1e21_V_per_m2": 0.33, "asymmetry": 0.0, "isotope": "61Ni", "quadrupole_coupling_size_MHz": 1.29, "highest_NQR_line_MHz": 0.643}, "Ge": {"Vzz_1e21_V_per_m2": 1.81, "asymmetry": 0.0, "isotope": "73Ge", "quadrupole_coupling_size_MHz": 8.58, "highest_NQR_line_MHz": 1.43}}}, "ground_state": {"method": "r²SCAN", "program": "our DFT code", "energy_above_hull_meV_per_atom": 22, "magnetic_order": "none"}, "notes_on_the_results": {"notes": ["At Ca, a coarser mesh of k-points changes the gradient by 6%.", "At Ni and Ge, a coarser mesh of k-points may change the gradient by up to a quarter, or by 0.04 × 10²¹ V/m² where it is small.", "The remaining notes are on the crystal's structure and ground state.", "The crystal lies 22 meV per atom above another structure of this formula, one from Alexandria in space group P2_1/c."]}, "run_times": {"this_property": ["Our DFT code, r²SCAN single point with electric field gradients (6 atoms, 3,528 k-points): 13 s on 16 vCPUs (Intel Xeon).", "Our DFT code, r²SCAN single point with electric field gradients (6 atoms, 1,620 k-points): 16 s on 4 vCPUs (AMD EPYC).", "Together these used 4.5 vCPU-minutes."]}}